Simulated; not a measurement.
{"formula": "BaPd2Sn3", "space_group": "C2/m", "property": "electric field gradients and quadrupole couplings", "method": {"name": "r²SCAN", "program": "our DFT code", "known_error": "In our tests on 74 crystals, 83 quadrupole couplings of various elements lay typically 10% from the measured ones, and within 25% four times in five, though small ones can be far off."}, "notes": ["The gradients are for atoms at rest. Vzz is the tensor's principal value of largest size. A coupling is the size of eQVzz/h, for the isotope's tabulated quadrupole moment Q (Stone, IAEA, INDC(NDS)-0833, 2021). A site's number counts its element's sites in the structure's order.", "Spin–orbit coupling is left out, which can move the gradients at and beside Sn. In our tests it moved some heavy elements' by next to nothing, and Bi's in Bi₂Se₃ by over half."], "caution": "Some of these results are doubtful; see the notes after them.", "structure": {"cell": {"a": 17.982, "b": 4.629, "c": 11.132, "beta": 107.69}, "sites": [["Ba", "2a", 0, 0, 0], ["Ba", "4i", 0.1564, 0, 0.7041], ["Pd", "4i", 0.1961, 0, 0.1125], ["Pd", "4i", 0.3567, 0, 0.5575], ["Pd", "4i", 0.4853, 0, 0.2309], ["Sn", "2d", 0, 0.5, 0.5], ["Sn", "4i", 0.0448, 0, 0.352], ["Sn", "4i", 0.2171, 0, 0.3767], ["Sn", "4i", 0.3333, 0, 0.0482], ["Sn", "4i", 0.3699, 0, 0.809]], "relaxed_in": "r²SCAN", "starting_structure": "a calculated one from the Alexandria database"}, "values": {"sites": {"Ba1": {"Vzz_1e21_V_per_m2": 1.95, "asymmetry": 0.81, "Vzz_axis": "at 48° to its shortest bond (to Pd)", "isotope": "137Ba", "quadrupole_coupling_size_MHz": 11.1, "highest_NQR_line_MHz": 6.14}, "Ba2": {"Vzz_1e21_V_per_m2": 3.33, "asymmetry": 0.07, "Vzz_axis": "at 76° to its shortest bond (to Sn)", "isotope": "137Ba", "quadrupole_coupling_size_MHz": 19.0, "highest_NQR_line_MHz": 9.5}, "Pd1": {"Vzz_1e21_V_per_m2": -2.95, "asymmetry": 0.78, "isotope": "105Pd", "quadrupole_coupling_size_MHz": 47.1, "highest_NQR_line_MHz": 12.9}, "Pd2": {"Vzz_1e21_V_per_m2": -2.76, "asymmetry": 0.54, "isotope": "105Pd", "quadrupole_coupling_size_MHz": 44.0, "highest_NQR_line_MHz": 12.6}, "Pd3": {"Vzz_1e21_V_per_m2": -3.13, "asymmetry": 0.71, "isotope": "105Pd", "quadrupole_coupling_size_MHz": 50.0, "highest_NQR_line_MHz": 13.9}, "Sn1": {"Vzz_1e21_V_per_m2": -13.9, "asymmetry": 0.39}, "Sn2": {"Vzz_1e21_V_per_m2": 11.7, "asymmetry": 0.63}, "Sn3": {"Vzz_1e21_V_per_m2": -8.83, "asymmetry": 0.61}, "Sn4": {"Vzz_1e21_V_per_m2": 2.88, "asymmetry": 0.33}, "Sn5": {"Vzz_1e21_V_per_m2": -7.81, "asymmetry": 0.41}}}, "ground_state": {"method": "r²SCAN", "program": "our DFT code", "energy_above_hull_meV_per_atom": 67, "magnetic_order": "none"}, "notes_on_the_results": {"notes": ["The gradient at Pd1, Pd2 and Pd3 is what is left of large parts that cancel. In our repeats of gradients over 0.3 × 10²¹ V/m² that passed our other checks, our DFT code's and VASP's sizes differed by over a quarter at 3 of 36 sites of Pd and 12 of 55 of Pt.", "At Pd1, Pd2, Pd3, Sn1, Sn2, Sn3, Sn4 and Sn5, a coarser mesh of k-points may change the gradient by up to a quarter, or by 0.04 × 10²¹ V/m² where it is small.", "Where the asymmetry is near 1, Vzz's sign and axis say little."]}, "run_times": {"this_property": ["Our DFT code, r²SCAN single point with electric field gradients, 2 runs (18 atoms): 64 s (240 k-points) and 70 s (480 k-points) on 16 vCPUs (Intel Xeon)."]}}